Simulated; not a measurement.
{"formula": "Cs2TlAsBr6", "space_group": "Fm-3m", "property": "refractive index and optical absorption", "method": {"name": "r²SCAN with spin–orbit coupling, by independent particles, with the shift that would give HSE06's gap without the coupling, and without excitons, local fields or phonons", "program": "dft", "known_error": "In our tests it missed 15 measured gaps of compounds of Tl, Pb or Bi by 0.4 eV on average, mostly too low, and eight refractive indices were 4% too high."}, "notes": ["Each transition is smeared by 0.1 eV, which limits how well an onset is placed.", "In our tests on five halides of Tl or Pb, HSE06's gap with the coupling was 0.4 to 1.0 eV narrower than the measured one.", "The remaining notes are on the crystal's structure and ground state.", "Without spin–orbit coupling, the gap in r²SCAN+rVV10 of a halide of Tl or Pb is typically about 10% too narrow.", "With spin–orbit coupling a gap in r²SCAN+rVV10 is usually too narrow, so it needn't be nearer the real one than the gap without."], "caution": "Some of these results are doubtful; see the notes after them.", "values": {"refractive_index_at_long_wavelengths": 2.51, "electronic_permittivity": 6.32, "refractive_index_at_589_nm": 2.99, "abbe_number": null, "onset_of_direct_absorption_at_1_per_μm_eV": 0.94, "onset_above_band_gap_eV": 0.15, "onset_of_direct_absorption_at_10_per_μm_eV": 1.98, "direct_absorption_at_589_nm_per_μm": 13, "efficiency_of_an_ideal_solar_cell_0.5_μm_thick_by_direct_absorption_percent": 22.3}, "structure": {"cell": {"a": 11.359}, "sites": [["Cs", "8c", 0.25, 0.25, 0.25], ["Tl", "4a", 0, 0, 0], ["As", "4b", 0.5, 0.5, 0.5], ["Br", "24e", 0.2676, 0, 0]], "relaxed_in": "r²SCAN+rVV10", "starting_structure": "a calculated one from the Materials Project"}, "ground_state": {"method": "r²SCAN+rVV10", "program": "dft", "energy_above_hull_meV_per_atom": 34, "magnetic_order": "none"}, "notes_on_the_results": {"notes": ["Every transition is moved up by 0.24 eV, which without the coupling would make the least direct gap 1.28 eV, as in HSE06. The coupling narrows r²SCAN's least direct gap by 0.48 eV, to 0.56 eV, which the shift makes 0.80 eV. It narrows r²SCAN's band gap by 0.48 eV, and the same change turns the 1.28 eV in HSE06 into 0.80 eV.", "Up to 8 eV, the mean ε₂, smoothed by 0.1 eV, has a peak of 6.6 at 3.2 eV.", "Light of 589 nm lies above the direct gap, so the index there is the real part of a complex one, which we haven't tested and which can change fast with the wavelength. The index doesn't rise from 656 nm to 486, where it is 2.91 and 2.75, so it has no Abbe number.", "Sunlight (AM1.5G) offers 54.7 mA/cm² above the band gap of 0.80 eV, of which a film 500 nm thick on a mirror, with no reflection at its front, absorbs 47.4. With only the radiative loss of a perfect absorber with that gap, a film's efficiency would be 22.3%.", "Without the coupling, by the same functional and shift, absorption would reach 1 per μm at 1.31 eV, which is 0.03 eV above its band gap of 1.28 eV; at 589 nm the absorption would be 9.2 per μm and the index 2.92; a film's efficiency would be 31.5%."]}, "run_times": {"this_property": ["r²SCAN single point, 2 runs (10 atoms): 4 s (3×3×3 k-mesh) and 5 s (5×5×5 k-mesh) on 4 vCPUs (AMD EPYC).", "r²SCAN single point with band energies, 2 runs (10 atoms, 3×3×3 k-mesh): 4 s (bands at 2 k-points) and 7 s (bands at 22 k-points) on 4 vCPUs (AMD EPYC).", "HSE06 single point (10 atoms, 4×4×4 k-mesh): 19 s on 16 vCPUs (Intel Xeon).", "r²SCAN+SOC single point with band energies (10 atoms, 3×3×3 k-mesh, with a search for the band edges over many further k-points): 6 s on 16 vCPUs (Intel Xeon).", "r²SCAN+SOC ground state and band symmetries (10 atoms, 4×4×4 k-mesh): 22 s on 16 vCPUs (AMD EPYC).", "r²SCAN+SOC single point with independent-particle optics (10 atoms, 4×4×4 k-mesh, 20×20×20 k-mesh for the optics, 214 bands): 5.7 min on 16 vCPUs (Intel Xeon).", "r²SCAN single point with independent-particle optics (10 atoms, 4×4×4 k-mesh, 20×20×20 k-mesh for the optics, 107 bands): 41 s on 16 vCPUs (Intel Xeon).", "r²SCAN single point with independent-particle optics (10 atoms, 4×4×4 k-mesh, 107 bands, k·p interpolation between the k-points): 13 s on 4 vCPUs (AMD EPYC).", "Together these used 1.9 vCPU-hours."]}}